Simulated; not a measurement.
{"formula": "SiC", "space_group": "R3m", "property": "point defect", "of": {"defect": "interstitial Si"}, "method": {"name": "HSE06 supercell at one k-point, with the atoms held where r²SCAN left them after a search in PBEsol, and corrected for its size", "program": "VASP 6.6.1, with our DFT code for the band gap and the permittivities, and pydefect 0.10.1 for the correction"}, "notes": ["Charges from +4 to 0 were calculated, in a supercell of 144 atoms whose images lie 9.2 Å apart. There, at one mean-value k-point, away from Γ, VASP relaxed 23 defect structures with PBEsol, and then, with r²SCAN, the best at each charge that the defect held. A relaxation stops, often at its first step in the second functional, once it is predicted to gain under 4 meV more in the first or 8 meV in the second, and that gain is counted. One that runs out of steps may have up to 50 meV left. The size correction (after Kumagai and Oba) uses a static permittivity of 9.8 to 10.1 by axis.", "VASP then ran HSE06 on six of the defect's structures and on the perfect cell, with the atoms held. Those are the states that were stable in r²SCAN or might become so, and the hybrid hasn't tested any other charge. The valence-band top is the perfect cell's highest level, moved by r²SCAN's step from its k-point to the true top, and the gap of 2.6 eV is HSE06's by our DFT code.", "Each charge's spin was chosen at a k-point that splits degenerate levels, and in PBEsol unless another came close there, so a higher one may be the true one. Only its likeliest places were calculated, so a lower one may have been missed. Only the nearest neighbours are listed, so longer bonds may be left out.", "The remaining notes are on the crystal's structure and ground state.", "The gap in r²SCAN is typically 20 to 30% too narrow, by our tests."], "caution": "Some of these results are doubtful; see the notes after them.", "values": {"host_band_gap_eV": 2.61, "stable_charges": [4, 2, 1, 0], "further_charges_may_be_stable": true, "transition_levels": [{"charges": "+4/+2", "above_valence_band_eV": 1.07, "below_conduction_band_eV": 1.54}, {"charges": "+2/+1", "above_valence_band_eV": null, "below_conduction_band_eV": null}, {"charges": "+1/0", "above_valence_band_eV": null, "below_conduction_band_eV": null}]}, "structure": {"cell": {"a": 3.079, "c": 60.41}, "sites": [["Si", "3a", 0, 0, 0], ["Si", "3a", 0, 0, 0.0834], ["Si", "3a", 0, 0, 0.2083], ["Si", "3a", 0, 0, 0.2917], ["Si", "3a", 0, 0, 0.4584], ["Si", "3a", 0, 0, 0.5833], ["Si", "3a", 0, 0, 0.7084], ["Si", "3a", 0, 0, 0.8333], ["C", "3a", 0, 0, 0.0312], ["C", "3a", 0, 0, 0.1146], ["C", "3a", 0, 0, 0.2395], ["C", "3a", 0, 0, 0.3229], ["C", "3a", 0, 0, 0.4896], ["C", "3a", 0, 0, 0.6147], ["C", "3a", 0, 0, 0.7397], ["C", "3a", 0, 0, 0.8646]], "relaxed_in": "r²SCAN", "starting_structure": "a measured one from the Crystallography Open Database"}, "ground_state": {"method": "r²SCAN", "program": "our DFT code", "energy_above_hull_meV_per_atom": 0, "magnetic_order": "none"}, "notes_on_the_results": {"notes": ["A carrier is widely spread in the hybrid. In so small a cell its exchange with itself and the size correction then make its level too deep, so that isn't settled.", "As the Fermi level rises through the gap, the defect's charge goes from +4 to +2, then +1, then 0. (+4/+2) lies 1.07 eV above the valence-band top and 1.54 eV below the conduction-band bottom. It takes more than one electron at once (negative U), and there the charge +3 lies 0.17 eV higher. (+2/+1) isn't settled, and came out 2.39 eV above the valence-band top and 0.22 eV below the conduction-band bottom. (+1/0) isn't settled, and came out 2.52 eV above the valence-band top and 0.09 eV below the conduction-band bottom. No negative state was found to be stable in the gap.", "Counting from the valence-band top, the study from r²SCAN's energies, in the same gap, has (+4/+2) at 1.12 eV; (+2/+1) at 2.44 eV; (+1/0) not settled.", "At a charge of +2, it has 3 C at 1.87 Å. At a charge of +1, with one unpaired electron and 41% of the atoms' spin on seven Si and one C, it has 3 C at 1.87 Å. At a charge of 0, it has 3 C at 1.87 Å. At a charge of +4, it has 4 C at 1.83 Å.", "At a charge of +1 and 0 a carrier has a wide orbital, which in so small a cell gains up to 0.09 eV too much by exchange with itself, so it may be bound that much less.", "No run was made at a negative charge, since the search stops where PBEsol shows no level of the defect's own for more electrons, so such a state isn't ruled out.", "HSE06 often makes so wide a gap too narrow, by a few tenths of an eV or, in the widest, by over 2 eV, so levels may lie further from one edge or both than is given, and one just inside the true gap may be missed."], "on_the_method": {"known_error": "This sort of defect wasn't checked systematically, but donors' levels deeper than 0.1 eV were 0.3 eV from measured ones on average, and anion vacancies' 0.5 eV."}}, "run_times": {"this_property": ["Our DFT code, r²SCAN single point (16 atoms, 64 k-points): 6 s on 4 vCPUs (Intel Xeon 6975P-C).", "Our DFT code, HSE06 single point with band energies (16 atoms, 64 k-points, bands at 1 k-point): 32 s on 16 vCPUs (Intel Xeon).", "Our DFT code, r²SCAN single point with band energies (16 atoms, 121 k-points, bands at 4 k-points): 5 s on 4 vCPUs (AMD EPYC 9R45).", "Our DFT code, r²SCAN DFPT Γ-point phonons, permittivity and Born charges with their ground state (16 atoms, 64 k-points, further k-points of its own for the field's response): 25 s on 16 vCPUs (AMD EPYC).", "pydefect, finite-size charge corrections, 25 runs: 2 to 4 s each on 4 vCPUs, summing to 68 s.", "Its runs, timed or not, include those on the perfect crystal, and the semilocal search for the defect's structures."]}}